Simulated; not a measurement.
{"formula": "Cu3NiO(PO4)2", "space_group": "P2_1/c", "property": "dielectric response", "method": {"name": "r²SCAN+U (U = 2.4 eV on Ni) finite displacements for the vibrations and the Born charges, by forces and Berry phases, and HSE06 perturbation theory for the electronic permittivity, at 0 K, in its magnetic order", "program": "dft", "known_error": "In our tests of this method on magnetic insulators in which HSE06 gave a value, most of them with a U, the electronic permittivity was typically 5% from the measured one (12 crystals, whose mean errors reached 10%), and the static one typically 7% (15, many measured at room temperature, whose mean errors reached 21%)."}, "notes": ["Perturbation theory here doesn't take r²SCAN with spin, so the electronic permittivity is HSE06's, on the same structure.", "The indices and the reflectance, at normal incidence, hold well below the gap and above the vibrations, and the polarisability is by Clausius and Mossotti's relation. A single permittivity is a mean over directions, and the single index and the reflectance follow from the mean electronic permittivity. The principal indices are listed lowest first, and the birefringence is their spread.", "Tensors have x along a and y in the plane of a and b, and a Born tensor is that of the atom at its site's listed position, with a row for each direction of the field. An element's sites are numbered in the structure's order.", "The listed frequencies are harmonic, at Γ and transverse, with each degenerate set given once. Stability away from Γ wasn't calculated.", "The remaining notes are on the crystal's structure and ground state.", "r²SCAN binds monovalent Cu in oxides too weakly against divalent Cu and the metal, by about 0.1 eV for each Cu atom in our test against measurement. So it makes Cu₂O unstable against CuO and Cu, though the real one is stable.", "r²SCAN+U can choose the wrong magnetic order, or give one to a crystal that really has none."], "caution": "Some of these results are doubtful; see the notes after them.", "structure": {"cell": {"a": 8.204, "b": 9.85, "c": 9.764, "beta": 126.4}, "sites": [["Cu", "4e", 0.0761, 0.0495, 0.4006], ["Cu", "4e", 0.2592, 0.1883, 0.2515], ["Cu", "4e", 0.4211, 0.6077, 0.876], ["Ni", "4e", 0.2684, 0.6456, 0.5018], ["P", "4e", 0.0323, 0.1573, 0.8638], ["P", "4e", 0.389, 0.5981, 0.2474], ["O", "4e", 0.0033, 0.7527, 0.2841], ["O", "4e", 0.1076, 0.0181, 0.8519], ["O", "4e", 0.1642, 0.5617, 0.1089], ["O", "4e", 0.1664, 0.636, 0.6548], ["O", "4e", 0.1792, 0.2354, 0.0291], ["O", "4e", 0.3201, 0.0618, 0.4212], ["O", "4e", 0.4146, 0.6784, 0.3943], ["O", "4e", 0.4499, 0.6911, 0.1551], ["O", "4e", 0.486, 0.5307, 0.6958]], "relaxed_in": "r²SCAN+U (U = 2.4 eV on Ni)", "starting_structure": "a calculated one from the Materials Project"}, "values": {"static_permittivity": 8.66, "electronic_permittivity": 3.52, "ionic_permittivity": 5.14, "refractive_index": 1.88, "principal_refractive_indices": [1.843, 1.868, 1.918], "birefringence": 0.075, "reflectance_below_the_gap": 0.093, "electronic_polarisability_Å3_per_formula_unit": 17.3, "static_permittivity_tensor": [[8.08, 0, -0.1], [0, 10.7, 0], [-0.1, 0, 7.21]], "electronic_permittivity_tensor": [[3.65, 0, 0.06], [0, 3.4, 0], [0.06, 0, 3.51]], "born_charges_e": [{"site": "Cu1", "mean": 2.25, "tensor": [[2.76, 0.24, -0.09], [0.11, 2.03, 0.08], [0.02, 0, 1.97]]}, {"site": "Cu2", "mean": 1.95, "tensor": [[2.31, -0.14, 0.04], [-0.04, 1.39, -0.49], [-0.2, -0.37, 2.14]]}, {"site": "Cu3", "mean": 2.02, "tensor": [[1.78, -0.03, 0.11], [-0.12, 2.17, -0.34], [0.24, -0.46, 2.11]]}, {"site": "Ni", "mean": 2.36, "tensor": [[2.14, 0.18, 0], [0.18, 2.29, 0.02], [-0.12, -0.1, 2.65]]}, {"site": "P1", "mean": 3.73, "tensor": [[3.77, 0.62, -0.46], [0.22, 4.09, -0.31], [0.46, 1.24, 3.32]]}, {"site": "P2", "mean": 3.92, "tensor": [[4.22, -0.1, 0.2], [-0.31, 3.74, 0.93], [0.26, 0.15, 3.79]]}, {"site": "O1", "mean": -1.9, "tensor": [[-1.87, -0.65, 0.27], [-0.62, -2.01, 0.74], [-0.02, 0.27, -1.83]]}, {"site": "O2", "mean": -1.81, "tensor": [[-1.21, 0.32, -0.11], [0.55, -2.55, -0.07], [-0.01, -0.37, -1.66]]}, {"site": "O3", "mean": -2.02, "tensor": [[-2.78, -0.14, -0.68], [-0.17, -1.31, -0.64], [-0.57, -0.46, -1.95]]}, {"site": "O4", "mean": -1.83, "tensor": [[-2.68, 0.27, -0.16], [0.31, -1.15, 0.15], [-0.44, 0.29, -1.67]]}, {"site": "O5", "mean": -1.89, "tensor": [[-1.14, -0.28, 0.03], [-0.22, -1.66, 0.15], [-0.12, -0.67, -2.87]]}, {"site": "O6", "mean": -1.24, "tensor": [[-1.49, 0.01, -0.08], [-0.01, -1.09, 0.15], [-0.11, -0.04, -1.13]]}, {"site": "O7", "mean": -1.91, "tensor": [[-1.73, 0.3, 0.66], [0.25, -2.15, -0.81], [0.51, -0.66, -1.84]]}, {"site": "O8", "mean": -1.79, "tensor": [[-2.3, -0.38, 0.27], [0.02, -1.63, 0.39], [0.21, 0.38, -1.43]]}, {"site": "O9", "mean": -1.84, "tensor": [[-1.76, 0.78, -0.03], [0.58, -2.16, 0.33], [-0.14, 0.52, -1.6]]}], "infrared_active_frequencies_cm-1": [78, 95, 96, 111, 116, 116, 126, 127, 128, 137, 142, 145, 156, 161, 165, 168, 172, 175, 187, 188, 201, 214, 216, 219, 222, 230, 231, 240, 241, 247, 251, 262, 265, 270, 271, 279, 282, 295, 298, 299, 313, 345, 361, 367, 378, 415, 417, 420, 434, 450, 452, 473, 477, 487, 490, 527, 532, 538, 545, 556, 561, 567, 570, 590, 595, 600, 600, 604, 607, 612, 612, 913, 916, 938, 948, 964, 969, 983, 990, 997, 1015, 1022, 1030, 1072, 1075, 1118, 1150], "permittivity_that_each_adds": [0.2, 0.02, 0.01, 0.49, 0.0, 0.03, 0.02, 0.12, 0.2, 0.01, 0.0, 0.01, 0.01, 0.04, 0.07, 0.09, 0.01, 0.0, 0.05, 0.06, 0.05, 0.19, 0.19, 0.27, 0.01, 0.0, 0.05, 0.3, 0.04, 0.03, 0.28, 0.08, 0.07, 0.01, 0.22, 0.01, 0.06, 0.02, 0.22, 0.0, 0.1, 0.0, 0.02, 0.02, 0.05, 0.02, 0.02, 0.03, 0.05, 0.0, 0.0, 0.02, 0.0, 0.0, 0.01, 0.09, 0.0, 0.09, 0.04, 0.09, 0.02, 0.0, 0.02, 0.02, 0.05, 0.03, 0.01, 0.04, 0.01, 0.03, 0.0, 0.04, 0.05, 0.03, 0.07, 0.08, 0.01, 0.05, 0.05, 0.11, 0.01, 0.09, 0.0, 0.04, 0.02, 0.06, 0.01], "other_optical_frequencies_cm-1": [71, 83, 99, 100, 102, 109, 117, 122, 133, 133, 136, 145, 151, 152, 158, 164, 167, 171, 180, 189, 190, 194, 200, 206, 207, 211, 213, 223, 234, 237, 239, 247, 251, 251, 257, 270, 273, 275, 285, 288, 291, 294, 309, 309, 345, 349, 364, 371, 409, 414, 417, 429, 439, 440, 470, 477, 479, 494, 530, 531, 539, 546, 568, 570, 583, 587, 592, 599, 604, 608, 610, 617, 628, 630, 912, 926, 944, 950, 979, 981, 997, 1008, 1011, 1017, 1035, 1049, 1064, 1080, 1103, 1121], "highest_polar_longitudinal_frequency_cm-1": 1169}, "ground_state": {"method": "r²SCAN+U", "program": "dft", "energy_above_hull_meV_per_atom": 5, "magnetic_order": "antiferromagnetic"}, "notes_on_the_results": {"notes": ["Of the 5.14 that the ions add to the mean permittivity, 0.49 comes from the vibration at 111 cm⁻¹ (kinetic energy 68% Cu and 19% O). The lowest vibration that adds 0.1 or more is at 78 cm⁻¹ (48% Cu, 34% O and 12% P), and adds 0.20. The polar vibrations' mean frequency, weighted by what each adds and taken over inverse squares, is 183 cm⁻¹.", "The lowest optical vibration's kinetic energy is 74% Cu and 18% O, and the highest one's 62% O and 38% P.", "Where the gap without exact exchange is narrow or closed, as it is here, HSE06's electronic permittivity can be far off.", "The structure's symmetry forbids piezoelectricity.", "For comparison, the crystal was relaxed again and calculated wholly in PBEsol, with a U of 7 eV on Cu and 6.2 eV on Ni. Its volume there is 0.2% larger. Its gap on the k-mesh is then 1.70 eV. That gives a mean electronic permittivity of 4.38 and a static one of 9.41, with the lowest vibration at 76 cm⁻¹. That relaxation, and any run in PBEsol with phonons or Berry phases, count in this record's times, but not in its values.", "The remaining notes are on the crystal's structure and ground state.", "The crystal has moments on Cu, which has no U, and in our tests on such compounds the gap in r²SCAN+U was typically a third of HSE06's."]}, "run_times": {"this_property": ["r²SCAN+U finite-difference Γ-point phonons with their ground state (60 atoms, 40 k-points, spin-polarised): 6.6 h on 16 vCPUs (Intel Xeon).", "r²SCAN+U single point with Berry-phase polarisation, 91 runs (60 atoms, 100 k-points, spin-polarised): 96 s to 16 min each on 16 vCPUs, summing to 10 h.", "HSE06 single point (60 atoms, 16 k-points, spin-polarised): 5.4 min on 16 vCPUs (Intel Xeon).", "HSE06 DFPT permittivity and Born charges with their ground state (60 atoms, 16 k-points, further k-points of its own for the field's response, spin-polarised): 55 min on 32 vCPUs (Intel Xeon).", "PBEsol+U single point, 3 runs (60 atoms, spin-polarised): from 15 s (16 k-points) to 71 s (60 k-points) on 16 vCPUs, summing to 2.0 min.", "PBEsol+U search for the lowest filling of the orbitals (60 atoms, 6 k-points, spin-polarised, light settings): 47 s on 16 vCPUs (Intel Xeon).", "PBEsol+U relaxation (60 atoms, 16 k-points, spin-polarised, 6 steps): 33 s on 16 vCPUs (AMD EPYC).", "PBEsol+U single point with band energies, 3 runs (60 atoms, 60 k-points, spin-polarised): from 98 s (bands at 15 k-points) to 2.7 min (bands at 97 k-points) on 16 vCPUs (Intel Xeon), summing to 6.9 min.", "PBEsol+U DFPT Γ-point phonons, permittivity and Born charges with their ground state (60 atoms, 36 k-points, further k-points of its own for the field's response, spin-polarised): 1.9 h on 16 vCPUs (Intel Xeon).", "Together these used 331 vCPU-hours."]}}